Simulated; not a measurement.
{"formula": "K2PtF6", "space_group": "P-3m1", "property": "large polarons", "method": {"name": "r²SCAN, by Fröhlich's model and Feynman's solution of it, from the band masses, the Born charges and the vibrations at Γ", "program": "dft", "known_error": "In our tests on six simple semiconductors and halides, the electrons' coupling lay within 20% of the value that follows from measurements in five (listed by Devreese, arXiv:cond-mat/0004497) and was half of it in CuCl (whose measured phonon we took from memory), and holes, edges of d or f bands and compounds of Pb, Bi or Po weren't tested."}, "notes": ["Spin–orbit coupling is left out. Where an edge is made of the levels of Pt, other than s levels, it can change that carrier's mass severalfold, and the other values change with the mass.", "Masses are in electron masses, at the polar phonons' energy from each band edge, and α is the Fröhlich coupling. The model leaves out short-range forces, which can trap a carrier whatever its α.", "The remaining notes are on the crystal's structure and ground state.", "In our tests on compounds of Rh, Ir, Pd, Pt or Au with oxygen or a halogen, the gap in r²SCAN was typically 30 to 50% narrower than HSE06's, which may itself be too wide.", "With spin–orbit coupling a gap in r²SCAN is usually too narrow, so it needn't be nearer the real one than the gap without."], "caution": "Some of these results are doubtful; see the notes after them.", "structure": {"cell": {"a": 5.771, "c": 4.57}, "sites": [["K", "2d", "1/3", "2/3", 0.284], ["Pt", "1a", 0, 0, 0], ["F", "6i", 0.1646, 0.8354, 0.7724]], "relaxed_in": "r²SCAN", "starting_structure": "a measured one from the Crystallography Open Database"}, "values": {"electron_frohlich_coupling": 11.9, "electron_polaron_binding_meV": null, "electron_polaron_mass_m_e": null, "hole_frohlich_coupling": null, "hole_polaron_binding_meV": null, "hole_polaron_mass_m_e": null, "mean_longitudinal_polar_phonon_meV": 29}, "ground_state": {"method": "r²SCAN", "program": "dft", "energy_above_hull_meV_per_atom": 0, "magnetic_order": "none"}, "notes_on_the_results": {"notes": ["ε∞ is 2.36 and ε₀ is 5.97, and 1/ε∞ − 1/ε₀, as a mean over directions, is 0.257. The longitudinal polar modes that screen most lie between 19 and 76 meV. One mean stands for them only roughly.", "Electrons, at L: the conductivity mass is 3.3, and α uses ⟨√m⟩² = 4.1. Summed over the polar modes, α is 11.89, and with a mean phonon of 29 meV the length √(ħ/2mω) is 5.6 Å. The polaron is bound by 519 meV, and its mass is 2600. With the band's anisotropy, the coupling is taken to add to the polaron's mass as α = 14.95 would in a round band. By direction and band, the masses run from about 1.9 to 24 or more, so one mass stands for them only roughly. The polaron's binding and mass count as no value, since so strongly coupled a carrier may well trap itself and hop, which a large polaron's model doesn't describe.", "Holes, at M: the conductivity mass is 5.0, and α uses ⟨√m⟩² = 5.1. Summed over the polar modes, α is 13.05, and with a mean phonon of 29 meV the length √(ħ/2mω) is 5.1 Å. The polaron is bound by 613 meV, and its mass is 2300. The polaron's binding and mass are unsure, since so strongly coupled a carrier may well trap itself and hop, which a large polaron's model doesn't describe. None of these numbers for the holes counts as a value, since in r²SCAN another valley at H, or a flat stretch of the band, lies within 0.05 eV of their edge, and the model leaves that out.", "The remaining notes are on the crystal's structure and ground state.", "Only estimates put some other structures of this formula higher, so one may still be lower. They rest partly on a stored DFT result in the DFT code's r²SCAN+rVV10, shifted by a fit to the scale of the DFT code's r²SCAN, and partly on a structure that a learned potential relaxed, and DFT didn't."]}, "run_times": {"this_property": ["r²SCAN DFPT Γ-point phonons, permittivity and Born charges with their ground state (9 atoms, 80 k-points, further k-points of its own for the field's response): 14 s on 16 vCPUs (AMD EPYC).", "r²SCAN single point with band energies, 5 runs (9 atoms, 80 k-points): from 5 s (bands at 4 k-points) to 9 s (bands at 98 k-points) on 4 vCPUs (AMD EPYC), summing to 39 s.", "Together these used 6.3 vCPU-minutes."]}}